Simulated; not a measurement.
{"formula": "Hf2Zr2N3", "space_group": "C2/m", "property": "electric field gradients and quadrupole couplings", "method": {"name": "r²SCAN", "program": "dft", "known_error": "In our tests on 74 crystals, 83 quadrupole couplings of various elements lay typically 10% from the measured ones, and within 25% four times in five, though small ones can be far off."}, "notes": ["The gradients are for atoms at rest. Vzz is the tensor's principal value of largest size. A coupling is the size of eQVzz/h, for the isotope's tabulated quadrupole moment Q (Stone, IAEA, INDC(NDS)-0833, 2021). A site's number counts its element's sites in the structure's order.", "Spin–orbit coupling is left out, which can move the gradients at and beside Hf. In our tests it moved some heavy elements' by next to nothing, and Bi's in Bi₂Se₃ by over half."], "caution": "Some of these results are doubtful; see the notes after them.", "structure": {"cell": {"a": 10.787, "b": 3.247, "c": 5.536, "beta": 102.08}, "sites": [["Hf", "4i", 0.132, 0, 0.3644], ["Zr", "4i", 0.3755, 0, 0.1289], ["N", "2a", 0, 0, 0], ["N", "4i", 0.2506, 0, 0.7487]], "relaxed_in": "r²SCAN", "starting_structure": "a calculated one from the Alexandria database"}, "values": {"sites": {"Hf": {"Vzz_1e21_V_per_m2": -10.4, "asymmetry": 0.04, "isotope": "177Hf", "quadrupole_coupling_size_MHz": 849, "highest_NQR_line_MHz": 182}, "Zr": {"Vzz_1e21_V_per_m2": 0.45, "asymmetry": 0.49, "isotope": "91Zr", "quadrupole_coupling_size_MHz": 1.93, "highest_NQR_line_MHz": 0.556}, "N1": {"Vzz_1e21_V_per_m2": -1.2, "asymmetry": 0.15, "Vzz_axis": "at 15° to its shortest bond (to Hf)", "isotope": "14N", "quadrupole_coupling_size_MHz": 0.593, "highest_NQR_line_MHz": 0.466}, "N2": {"Vzz_1e21_V_per_m2": -0.38, "asymmetry": 0.4, "Vzz_axis": "along its bonds to Hf and Zr", "isotope": "14N", "quadrupole_coupling_size_MHz": 0.188, "highest_NQR_line_MHz": 0.16}}}, "ground_state": {"method": "r²SCAN", "program": "dft", "energy_above_hull_meV_per_atom": 31, "magnetic_order": "none"}, "notes_on_the_results": {"notes": ["By Löwdin's projections, N1's p orbital along the axis of Vzz holds 1.44 electrons, and the two across it 1.40 each on average; N2's p orbital along the axis of Vzz holds 1.41 electrons, and the two across it 1.40 each on average. These counts move charge from anions to cations, so they compare only between sites with like neighbours, and to about 0.03 electron. In our tests an imbalance of under 0.2 electron followed the gradient poorly.", "At Hf and Zr, a coarser mesh of k-points may change the gradient by up to a quarter, or by 0.04 × 10²¹ V/m² where it is small."]}, "run_times": {"this_property": ["r²SCAN single point with electric field gradients, 2 runs (7 atoms): 14 s (2,000 k-points) and 29 s (4,320 k-points) on 16 vCPUs (AMD EPYC).", "r²SCAN single point (7 atoms, 972 k-points): 8 s on 16 vCPUs (AMD EPYC).", "Together these used 14 vCPU-minutes."]}}